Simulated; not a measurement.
{"formula": "SrPt2ZnGa2", "space_group": "P-3m1", "property": "plasma frequency and Fermi velocity", "method": {"name": "r²SCAN", "program": "The DFT code and BoltzTraP2 26.3.1", "known_error": "In our tests on 28 metals, its plasma frequencies missed the measured ones by 13% in the median and were mostly too high, most of all in the magnets Fe and FeSn, at 1.7 and 2.6 times the measured."}, "notes": ["BoltzTraP2 interpolated the bands from 558 irreducible k-points. The sums over the Fermi surface are at 300 K, without spin–orbit coupling. The plasma frequency is Drude's, unscreened. All electrons are taken to have one mean free path λ, which isn't calculated. Correlations that make electrons heavier are left out."], "structure": {"cell": {"a": 4.319, "c": 7.23}, "sites": [["Sr", "1a", 0, 0, 0], ["Pt", "2d", "1/3", "2/3", 0.323], ["Zn", "1b", 0, 0, 0.5], ["Ga", "2d", "1/3", "2/3", 0.6906]], "relaxed_in": "r²SCAN", "starting_structure": "a calculated one from the Alexandria database"}, "values": {"plasma_frequency_eV": 6.31, "rms_fermi_velocity_1e5_m_per_s": 9.1, "resistivity_times_mean_free_path_1e-16_ohm_m2": 12.1, "lowest_plasma_frequency_eV": 2.67, "highest_plasma_frequency_eV": 7.49, "resistivity_times_mean_free_path_along_best_axis_1e-16_ohm_m2": 8.86, "resistivity_times_mean_free_path_along_worst_axis_1e-16_ohm_m2": 46.2}, "ground_state": {"method": "r²SCAN", "program": "dft", "energy_above_hull_meV_per_atom": 27, "magnetic_order": "none"}, "notes_on_the_results": {"notes": ["The plasma frequency is 7.49 eV in the ab plane and 2.67 along c, with a root mean square of 6.31. On their own k-mesh, these sums have 0.36 states per eV and atom at the Fermi level.", "The resistivity times λ is 8.86 × 10⁻¹⁶ Ω m² in the ab plane and 46.2 along c, with a harmonic mean of 12.1."]}, "run_times": {"this_property": ["r²SCAN single point with band energies, 2 runs (6 atoms, 450 k-points): 15 s (bands at 94 k-points) and 21 s (bands at 211 k-points) on 4 vCPUs (AMD EPYC).", "r²SCAN single point with band energies, 3 runs (6 atoms, 450 k-points): from 9 s (bands at 558 k-points) to 13 s (bands at 320 k-points) on 16 vCPUs (AMD EPYC), summing to 33 s.", "BoltzTraP2, band interpolation and Boltzmann transport, 3 runs (6 atoms, 4 bands): from 8 s (94 irreducible k-points) to 11 s (558 irreducible k-points) on 4 vCPUs (AMD EPYC), summing to 27 s.", "Together these used 13 vCPU-minutes."]}}